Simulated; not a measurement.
{"formula": "Rb5SbO5", "space_group": "C2", "property": "spin–orbit splittings at the band edges", "method": {"name": "r²SCAN with spin–orbit coupling", "program": "dft", "known_error": "In our tests on 11 semiconductors with no atom heavier than tellurium, r²SCAN's split-off energies were typically 5% under the measured ones (in Carrier and Wei, arXiv:cond-mat/0403409), while its gaps are usually too narrow, and its spin splittings have had only one test against measurement (Sakano et al., arXiv:1205.3005)."}, "notes": ["The bands, and so the gap, were made self-consistent with spin–orbit coupling, with no atom moved.", "Coordinates of k are in the reciprocal axes of the conventional cell.", "The remaining notes are on the crystal's structure and ground state.", "The gap in r²SCAN is typically 20 to 30% too narrow, by our tests."], "caution": "The crystal's structure or ground state is in some doubt; see the notes after the results.", "values": {"r²SCAN_gap_without_the_coupling_eV": 1.79, "r²SCAN_gap_with_the_coupling_eV": 1.8, "valence_top_at": "near k = (0.01, 0.14, −0.49)", "conduction_bottom_at": "Γ", "valence_spin_splitting_meV": 1, "valence_spin_splitting_coefficient_α_eV_Å": "under 0.05", "conduction_spin_splitting_meV": 0, "conduction_spin_splitting_coefficient_α_eV_Å": "under 0.05"}, "structure": {"cell": {"a": 11.802, "b": 5.932, "c": 7.21, "beta": 110.4}, "sites": [["Rb", "2a", 0, 0, 0], ["Rb", "4c", 0.161, 0.4294, 0.3258], ["Rb", "4c", 0.194, 0.4113, 0.8076], ["Sb", "2b", 0, 0.9385, 0.5], ["O", "2b", 0, 0.2632, 0.5], ["O", "4c", 0.1253, 0.8862, 0.3772], ["O", "4c", 0.1264, 0.8669, 0.7634]], "relaxed_in": "r²SCAN", "starting_structure": "a calculated one from the Open Quantum Materials Database"}, "ground_state": {"method": "r²SCAN", "program": "dft", "energy_above_hull_meV_per_atom": 56, "magnetic_order": "none"}, "notes_on_the_results": {"notes": ["Without the coupling, neither edge is a threefold level that lies clear of the other bands, so no split-off energy is given.", "Spins at the valence edge: the band's two branches lie within 1 meV of each other. Near the zone-boundary point k = (0, 0, 0.5) they have no splitting that is linear in k, or one with a coefficient under 0.05 eV Å. The fit gives about 0.007, which is too small to be resolved here.", "Spins at the conduction edge: the band's two branches lie within 1 meV of each other. Near Γ they have no splitting that is linear in k, or one with a coefficient under 0.05 eV Å. The fit gives about 0.008, which is too small to be resolved here.", "The remaining notes are on the crystal's structure and ground state.", "The crystal lies 56 meV per atom above another structure of this formula, one built by analogy with a form of Na₅TaO₅, in space group C2/c."]}, "run_times": {"this_property": ["r²SCAN+SOC single point with band energies (11 atoms, 48 k-points, with a search for the band edges over many further k-points): 28 s on 16 vCPUs (AMD EPYC)."]}}